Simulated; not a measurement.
{"formula": "Nb2CoIrSn2", "space_group": "Pm", "property": "band gap under pressure", "method": {"name": "r²SCAN, from cells of slightly less and more volume with the shape and atoms relaxed, at 0 K", "program": "dft", "known_error": "In our tests of r²SCAN on nine mostly stiff crystals without moments, the gap's dE/d ln V was on average 1.0 eV from the measured one and its dE/dP 7 meV per GPa, though a soft crystal's error per GPa can be many times that."}, "notes": ["The slopes leave out spin–orbit coupling, which can change them.", "The remaining notes are on the crystal's structure and ground state.", "r²SCAN puts the magnetic metals Cr, Fe and Co too low in energy beside many of their compounds, so one that has been made can seem unstable, most of all where that element is among its competing phases.", "In an intermetallic compound, boride, carbide or silicide of a transition metal, the gap in r²SCAN can be too wide as well as too narrow."], "caution": "Some of these results are doubtful; see the notes after them.", "structure": {"cell": {"a": 7.45, "b": 4.292, "c": 14.236, "beta": 99.85}, "sites": [["Nb", "1a", 0, 0, 0], ["Nb", "1a", 0.2431, 0, 0.7512], ["Nb", "1a", 0.4915, 0, 0.5023], ["Nb", "1a", 0.7454, 0, 0.2426], ["Nb", "1b", 0.0027, 0.5, 0.503], ["Nb", "1b", 0.2442, 0.5, 0.243], ["Nb", "1b", 0.499, 0.5, 0.0032], ["Nb", "1b", 0.7554, 0.5, 0.7545], ["Co", "1a", 0.1848, 0, 0.5648], ["Co", "1a", 0.6858, 0, 0.0622], ["Co", "1a", 0.939, 0, 0.8156], ["Co", "1b", 0.1853, 0.5, 0.0608], ["Ir", "1a", 0.4317, 0, 0.3089], ["Ir", "1b", 0.4359, 0.5, 0.815], ["Ir", "1b", 0.6857, 0.5, 0.5658], ["Ir", "1b", 0.9347, 0.5, 0.3092], ["Sn", "1a", 0.1228, 0, 0.3807], ["Sn", "1a", 0.3697, 0, 0.1172], ["Sn", "1a", 0.6352, 0, 0.8799], ["Sn", "1a", 0.8835, 0, 0.6308], ["Sn", "1b", 0.1163, 0.5, 0.8782], ["Sn", "1b", 0.3624, 0.5, 0.6245], ["Sn", "1b", 0.6225, 0.5, 0.3754], ["Sn", "1b", 0.8713, 0.5, 0.1167]], "relaxed_in": "r²SCAN", "starting_structure": "a calculated one from the Open Quantum Materials Database"}, "values": {"gap_slope_with_pressure_meV_per_GPa": 1.5, "gap_slope_with_log_volume_eV": -0.27, "least_direct_gap_slope_with_log_volume_eV": -0.27, "hydrostatic_bulk_modulus_GPa": 176}, "ground_state": {"method": "r²SCAN", "program": "dft", "energy_above_hull_meV_per_atom": 20, "band_gap_eV": 0.96, "band_gap_with_spin_orbit_eV": 0.89, "magnetic_order": "none"}, "notes_on_the_results": {"notes": ["With 2% less and more volume (steps of 0.02 in ln V), and the shape and atoms relaxed, the pressure changes by +3.68 and −3.37 GPa, which is a bulk modulus of 176 GPa. Each 1% of volume changes a by 0.33%, b by 0.33% and c by 0.34%, and the angles too.", "The r²SCAN gap changes by +5 meV when squeezed and by −6 meV when stretched, so dE/d ln V is −0.27 eV and dE/dP is 1.5 meV per GPa.", "The gap stays direct, so the least direct gap has nearly the same slope.", "A slope of under 1 eV in the volume is within the method's error, so even its sign is unsure."]}, "run_times": {"this_property": ["r²SCAN relaxation in a fixed cell, 7 runs (24 atoms, 100 k-points): from 85 s (3 steps) to 2.9 min (4 steps) on 16 vCPUs (Intel Xeon), summing to 15 min.", "r²SCAN single point with band energies, 3 runs (24 atoms, 60 k-points, bands at 34 k-points): 33 to 53 s each on 16 vCPUs (Intel Xeon), summing to 2.1 min.", "Together these used 4.7 vCPU-hours."]}}